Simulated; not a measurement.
{"formula": "C14H12Fe2N2O6", "space_group": "P2_1/c", "property": "spin–orbit splittings at the band edges", "method": {"name": "r²SCAN with spin–orbit coupling", "program": "dft", "known_error": "In our tests on 11 semiconductors with no atom heavier than tellurium, r²SCAN's split-off energies were typically 5% under the measured ones (in Carrier and Wei, arXiv:cond-mat/0403409), while its gaps are usually too narrow, and its spin splittings have had only one test against measurement (Sakano et al., arXiv:1205.3005)."}, "notes": ["The bands, and so the gap, were made self-consistent with spin–orbit coupling, with no atom moved.", "The crystal has an inversion, which with time reversal keeps every level twofold, so no band's spins are split.", "Coordinates of k are in the reciprocal axes of the conventional cell.", "The remaining notes are on the crystal's structure and ground state.", "In a crystal of molecules, the gap in r²SCAN+rVV10 was typically 35 to 45% narrower than by G₀W₀ in our tests."], "values": {"r²SCAN_gap_without_the_coupling_eV": 2.55, "r²SCAN_gap_with_the_coupling_eV": 2.55, "valence_top_at": "near k = (0.43, 0, 0)", "conduction_bottom_at": "near k = (0.04, 0.02, 0.46)", "valence_spin_splitting_meV": 0, "valence_spin_splitting_coefficient_α_eV_Å": 0, "conduction_spin_splitting_meV": 0, "conduction_spin_splitting_coefficient_α_eV_Å": 0}, "structure": {"cell": {"a": 6.933, "b": 13.381, "c": 10.131, "beta": 124.08}, "sites": [["N", "4e", 0.0414, 0.0479, 0.4981], ["H", "4e", 0.0511, 0.669, 0.1455], ["H", "4e", 0.1753, 0.0099, 0.2643], ["H", "4e", 0.1911, 0.0511, 0.1051], ["H", "4e", 0.2362, 0.1362, 0.252], ["H", "4e", 0.4361, 0.5916, 0.3576], ["H", "4e", 0.3874, 0.552, 0.0436], ["Fe", "4e", 0.3382, 0.0883, 0.6999], ["C", "4e", 0.1079, 0.5972, 0.1292], ["C", "4e", 0.1619, 0.1429, 0.7579], ["C", "4e", 0.2688, 0.0593, 0.2326], ["C", "4e", 0.3427, 0.5616, 0.2379], ["C", "4e", 0.4175, 0.1732, 0.6051], ["C", "4e", 0.4028, 0.6153, 0.6177], ["C", "4e", 0.4745, 0.5384, 0.1706], ["O", "4e", 0.0409, 0.1754, 0.7913], ["O", "4e", 0.2302, 0.6352, 0.5005], ["O", "4e", 0.4839, 0.226, 0.5491]], "relaxed_in": "r²SCAN+rVV10", "starting_structure": "a measured one from the Crystallography Open Database"}, "ground_state": {"method": "r²SCAN+rVV10", "program": "dft", "energy_above_hull_meV_per_atom": 323, "magnetic_order": "none"}, "notes_on_the_results": {"notes": ["Without the coupling, neither edge is a threefold level that lies clear of the other bands, so no split-off energy is given.", "The remaining notes are on the crystal's structure and ground state.", "Its volume ends 9% smaller and its cell's c ends 6% shorter than in the measured structure from which it began. The calculation leaves out thermal and zero-point expansion."]}, "run_times": {"this_property": ["r²SCAN single point, 2 runs (72 atoms): 10 s (20 k-points) and 23 s (60 k-points) on 16 vCPUs (Intel Xeon).", "r²SCAN single point with band energies, 3 runs (72 atoms, 20 k-points): from 20 s (bands at 43 k-points) to 31 s (bands at 14 k-points) on 16 vCPUs (Intel Xeon), summing to 78 s.", "r²SCAN+SOC single point with band energies (72 atoms, 20 k-points, with a search for the band edges over many further k-points): 84 s on 16 vCPUs (Intel Xeon).", "Together these used 52 vCPU-minutes."]}}